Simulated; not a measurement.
{"material": "amorphous SiO₂/largely crystalline HfO₂ with an oxide layer of 50% Hg and 50% La", "family": "dipole layers between amorphous silica and largely crystalline hafnia", "design": {"dopant": "La", "codopant": "Hg", "share": 50}, "added_cations_1e14_per_cm2": {"Hg": 3.63, "La": 3.63}, "method": "Learned potentials made this structure. NEP89 quenched the two films, and PET-MAD relaxed them, and then, with every mass set to 25 u, melted the middle of the stack at 5000 K, held it at 3200 K for 4.5 ps, cooled it to 1400 K in 9 ps and then to 100 K, and relaxed it. r²SCAN at 500 eV (PAW, Γ point, dipole correction) then relaxed it for up to 12 steps, towards 0.12 eV/Å. Atoms tagged 0 stayed where the potentials put them, and those tagged 2 moved as one body. The undoped stacks' and crystalline oxides' values were calculated beforehand in the DFT code, with the same PAW files. A threshold shift is the vacuum step of a blank, which is the same stack with a layer of HfO₂, less this stack's.", "check_against_measurements": "This method missed its check: for six elements, differences between mean shifts were 0.32 V off, where 0.25 was allowed and predicting no change gives 0.44. That supports a large change's direction, and not its size. The other quantities are unchecked. No measured shift was compared for Hg.", "limits": "There is no silicon channel, gate metal or fixed charge, and the layer was put at the interface by hand. The potentials have no explicit long-range electrostatics. PET-MAD's energies favour large dipoles more than r²SCAN's do, so it probably exaggerates differences between layers. The slab's free faces can set its gap. The melt's height is fixed by an assumed volume for each oxide, which the added thickness mostly repeats.", "note": "This is one small glass. Its step scatters from glass to glass by 0.6 to 1.2 V, depending on the layer, so only the mean of many is a prediction. A state's shares are as the DFT code divides it among the atoms, and another division would give other shares.", "zero_of_the_shifts": "The blank only adds HfO₂ to HfO₂, which should shift nothing, yet its vacuum step lies 0.26 ± 0.05 V from that of the stack with no layer, for an unknown cause. So the zero of these shifts is unsure by about that much, and those from the blank were mostly more negative than the measured ones.", "left_out_of_the_mean_because": "the gap was under 0.2 eV", "r2SCAN": {"vacuum_step_hafnia_less_silica_eV": 0.138, "slab_gap_eV": 0.042, "highest_filled_state_shares": {"Si": 0.01, "O": 0.81, "Hf": 0.03, "Hg": 0.14, "La": 0.01}, "lowest_empty_state_shares": {"Si": 0.02, "O": 0.58, "Hf": 0.01, "Hg": 0.38, "La": 0.01}, "threshold_shift_V": -1.386, "largest_force_left_eV_per_angstrom": 0.181, "dopants": {"Hg": {"effective_coordination_number": 2.04, "oxygen_bond_angstrom": 2.108, "share_of_its_oxygens_on_Si": 0.88, "share_of_its_oxygens_on_Hf": 0.12}, "La": {"effective_coordination_number": 5.09, "oxygen_bond_angstrom": 2.399, "share_of_its_oxygens_on_Si": 0.44, "share_of_its_oxygens_on_Hf": 0.62}}, "Si_O_Si_bridges": 40, "oxygens_on_one_Si": 15, "O_O_bonds": 0}, "structure_from_the_learned_potentials": {"cell_angstrom": [10.5, 10.5, 29.0], "elements": "Si O O O O O O Si O Si O O Si O Si Si O O O O O O O Si O Si Si Si O Si O O Si O Si O O O Si Si O O O O O O Si Si O O O O O O Si Si O O O O O Si Si O O O O Si O Si O Si Hf O O Hf O O Hf Hf Hf O O Hf O O Hf O O O O O O Hf Hf O O Hf O O O O O O O O Hf O O Hf O O Hf Hf O O Hf O O O O O O Hf O Hf O O O Hf O O O Hf Hf Hf Hf O O O O O Hf Hf Hg Hg O O Hg O O O Hg O La O O La O La O La", "tags": "111010101010111010011001010101100011111010010110000111001101001101000001211112221112221121212212111211121112221221221211222121111212212121212222111111111111111111", "positions_angstrom": [[8.835, 3.746, 11.84], [4.804, 8.106, 10.409], [0.256, 8.1, 12.445], [4.388, 4.452, 6.073], [3.758, 5.963, 9.372], [7.135, 4.186, 6.006], [1.992, 2.204, 12.134], [8.097, 5.47, 6.382], [4.75, 3.621, 10.584], [2.338, 1.19, 5.818], [6.154, 1.482, 9.804], [5.652, 2.505, 7.451], [5.812, 7.06, 11.127], [6.912, 6.415, 10.08], [8.688, 0.95, 13.461], [0.326, 8.301, 8.443], [0.169, 3.32, 14.22], [5.387, 7.601, 8.051], [7.51, 8.94, 6.984], [9.702, 6.238, 17.896], [4.972, 5.716, 15.056], [2.685, 3.723, 7.786], [7.8, 0.941, 7.575], [1.37, 3.319, 11.156], [9.202, 10.196, 5.429], [4.705, 2.013, 10.364], [0.176, 9.542, 5.76], [3.892, 5.007, 10.661], [9.549, 5.746, 5.681], [2.927, 0.909, 12.485], [1.108, 9.398, 14.512], [5.148, 8.707, 5.789], [6.307, 1.23, 8.222], [0.181, 9.492, 7.375], [3.997, 7.591, 9.022], [5.54, 3.063, 15.07], [9.998, 8.429, 9.736], [4.743, 5.921, 11.754], [7.367, 5.118, 9.203], [5.132, 10.328, 6.046], [8.456, 2.272, 12.432], [1.743, 5.409, 5.846], [5.978, 4.854, 8.287], [2.392, 4.617, 11.187], [0.517, 6.892, 7.652], [3.549, 1.725, 9.298], [4.4, 4.167, 15.235], [0.481, 6.482, 6.078], [0.49, 7.967, 5.293], [2.345, 2.781, 5.36], [3.814, 0.568, 5.5], [6.754, 7.593, 12.344], [2.587, 8.268, 8.671], [10.395, 3.83, 11.432], [2.765, 4.144, 6.215], [6.256, 7.944, 6.72], [7.983, 4.144, 10.432], [8.752, 4.807, 13.099], [8.501, 5.274, 7.957], [4.227, 8.37, 14.196], [6.557, 0.323, 5.383], [7.849, 10.387, 6.314], [9.799, 4.654, 14.454], [0.31, 5.95, 14.499], [1.267, 0.123, 5.188], [1.184, 2.676, 9.653], [5.297, 0.058, 7.671], [2.272, 2.344, 8.531], [1.971, 1.234, 7.401], [5.749, 4.013, 6.897], [7.004, 6.656, 6.102], [0.686, 9.581, 12.945], [9.883, 2.459, 23.377], [3.164, 4.192, 14.177], [7.154, 4.215, 20.239], [0.382, 6.052, 19.652], [9.886, 0.778, 19.484], [3.485, 4.208, 23.803], [2.043, 7.706, 22.282], [4.634, 5.956, 23.369], [3.078, 4.416, 18.499], [7.079, 0.739, 20.211], [3.96, 9.104, 19.448], [9.882, 5.958, 23.385], [5.883, 5.957, 21.784], [5.925, 0.706, 23.751], [0.492, 2.504, 19.522], [1.772, 5.985, 18.122], [8.734, 7.709, 23.812], [9.939, 0.119, 12.79], [8.737, 0.715, 23.811], [1.86, 0.59, 20.127], [8.735, 4.207, 23.807], [4.632, 9.453, 23.375], [0.287, 9.452, 19.64], [0.633, 9.451, 21.8], [4.865, 1.035, 18.941], [8.729, 4.316, 17.768], [9.822, 4.26, 19.59], [0.676, 4.21, 23.75], [6.78, 7.701, 20.044], [4.731, 3.973, 19.556], [1.798, 4.328, 20.184], [3.161, 9.455, 21.988], [9.596, 7.734, 19.945], [1.978, 10.128, 12.097], [3.058, 9.572, 15.31], [8.412, 2.459, 21.988], [0.677, 0.708, 23.75], [7.298, 7.708, 22.278], [2.234, 2.493, 18.447], [3.485, 7.706, 23.802], [9.884, 9.457, 23.387], [5.918, 5.765, 19.658], [8.412, 9.46, 22.0], [3.157, 5.956, 21.986], [5.821, 9.678, 19.622], [0.64, 2.457, 21.794], [4.016, 9.406, 17.031], [10.041, 2.7, 17.647], [0.631, 5.961, 21.798], [3.164, 2.455, 21.993], [5.926, 4.213, 23.75], [6.163, 2.49, 19.604], [3.486, 0.704, 23.806], [2.968, 7.813, 18.178], [9.617, 9.159, 17.852], [8.883, 4.625, 15.791], [3.745, 4.043, 16.708], [7.3, 0.709, 22.283], [1.748, 7.685, 20.086], [8.41, 5.959, 21.997], [5.925, 7.703, 23.746], [8.169, 7.732, 18.31], [7.296, 4.209, 22.278], [2.998, 0.469, 18.362], [4.632, 2.456, 23.382], [2.427, 0.819, 16.415], [5.886, 2.463, 21.799], [7.172, 5.843, 18.122], [0.676, 7.708, 23.76], [5.886, 9.452, 21.793], [2.047, 4.206, 22.277], [2.049, 0.705, 22.279], [9.436, 0.472, 9.95], [8.798, 7.834, 12.026], [1.598, 9.386, 18.105], [4.291, 6.324, 18.632], [5.991, 1.426, 14.05], [8.108, 7.742, 16.151], [7.304, 0.056, 13.274], [8.909, 1.152, 15.036], [1.329, 2.238, 15.463], [2.395, 7.623, 16.062], [8.61, 0.788, 17.345], [6.947, 9.394, 18.035], [3.413, 0.685, 13.988], [6.285, 7.517, 14.852], [7.323, 2.767, 18.003], [2.756, 6.354, 13.949], [4.338, 1.149, 11.672], [0.0, 7.677, 16.073]]}, "structure_after_r2SCAN": {"cell_angstrom": [10.5, 10.5, 29.0], "elements": "Si O O O O O O Si O Si O O Si O Si Si O O O O O O O Si O Si Si Si O Si O O Si O Si O O O Si Si O O O O O O Si Si O O O O O O Si Si O O O O O Si Si O O O O Si O Si O Si Hf O O Hf O O Hf Hf Hf O O Hf O O Hf O O O O O O Hf Hf O O Hf O O O O O O O O Hf O O Hf O O Hf Hf O O Hf O O O O O O Hf O Hf O O O Hf O O O Hf Hf Hf Hf O O O O O Hf Hf Hg Hg O O Hg O O O Hg O La O O La O La O La", "tags": "111010101010111010011001010101100011111010010110000111001101001101000001211112221112221121212212111211121112221221221211222121111212212121212222111111111111111111", "positions_angstrom": [[8.719, 3.905, 11.7], [4.766, 8.143, 10.376], [0.19, 8.262, 12.336], [4.388, 4.452, 6.073], [3.745, 6.005, 9.267], [7.135, 4.186, 6.006], [1.803, 2.466, 12.119], [8.097, 5.47, 6.382], [4.664, 3.639, 10.499], [2.338, 1.19, 5.818], [6.112, 1.462, 9.81], [5.652, 2.505, 7.451], [5.787, 7.088, 11.092], [6.941, 6.502, 10.056], [8.348, 1.134, 13.298], [0.326, 8.301, 8.443], [-0.246, 3.818, 14.187], [5.387, 7.601, 8.051], [7.51, 8.94, 6.984], [9.022, 6.767, 17.677], [4.383, 6.206, 14.919], [2.685, 3.723, 7.786], [7.8, 0.941, 7.575], [1.249, 3.504, 11.035], [9.202, 10.196, 5.429], [4.648, 2.032, 10.342], [0.176, 9.542, 5.76], [3.852, 5.057, 10.57], [9.549, 5.746, 5.681], [2.688, 1.138, 12.419], [0.624, 9.902, 14.356], [5.148, 8.707, 5.789], [6.307, 1.23, 8.222], [0.181, 9.492, 7.375], [3.959, 7.626, 9.0], [5.011, 3.578, 14.903], [9.939, 8.487, 9.709], [4.754, 5.916, 11.639], [7.336, 5.186, 9.165], [5.132, 10.328, 6.046], [8.384, 2.425, 12.25], [1.743, 5.409, 5.846], [5.978, 4.854, 8.287], [2.3, 4.745, 10.953], [0.517, 6.892, 7.652], [3.544, 1.688, 9.241], [3.827, 4.657, 15.014], [0.481, 6.482, 6.078], [0.49, 7.967, 5.293], [2.345, 2.781, 5.36], [3.814, 0.568, 5.5], [6.628, 7.668, 12.366], [2.5, 8.292, 8.699], [10.282, 4.072, 11.291], [2.765, 4.144, 6.215], [6.256, 7.944, 6.72], [7.871, 4.139, 10.301], [8.408, 5.024, 12.845], [8.501, 5.274, 7.957], [3.54, 8.757, 13.944], [6.557, 0.323, 5.383], [7.849, 10.387, 6.314], [9.249, 5.054, 14.343], [-0.43, 6.47, 14.318], [1.267, 0.123, 5.188], [1.125, 2.678, 9.605], [5.297, 0.058, 7.671], [2.272, 2.344, 8.531], [1.971, 1.234, 7.401], [5.749, 4.013, 6.897], [7.004, 6.656, 6.102], [0.38, 9.821, 12.775], [9.192, 3.029, 23.135], [2.682, 4.673, 13.863], [6.487, 4.774, 19.975], [-0.294, 6.576, 19.432], [9.242, 1.308, 19.246], [2.794, 4.778, 23.561], [1.352, 8.276, 22.04], [3.943, 6.526, 23.127], [2.414, 4.946, 18.25], [6.414, 1.289, 19.958], [3.259, 9.743, 19.213], [9.191, 6.528, 23.143], [5.192, 6.527, 21.542], [5.234, 1.276, 23.509], [-0.177, 3.063, 19.308], [1.087, 6.523, 17.885], [8.043, 8.279, 23.57], [9.432, 0.103, 12.47], [8.046, 1.285, 23.569], [1.174, 1.163, 19.908], [8.044, 4.777, 23.565], [3.941, 10.023, 23.133], [-0.346, 9.979, 19.408], [-0.058, 10.021, 21.558], [4.242, 1.575, 18.659], [8.04, 4.838, 17.585], [9.134, 4.808, 19.386], [-0.014, 4.78, 23.508], [6.091, 8.266, 19.783], [4.068, 4.503, 19.28], [1.122, 4.881, 19.925], [2.47, 10.025, 21.746], [8.933, 8.276, 19.731], [1.637, 10.448, 11.942], [2.552, 9.973, 15.231], [7.722, 3.029, 21.746], [-0.014, 1.278, 23.508], [6.608, 8.278, 22.036], [1.566, 3.024, 18.222], [2.794, 8.276, 23.56], [9.193, 10.027, 23.145], [5.249, 6.307, 19.431], [7.721, 10.03, 21.758], [2.466, 6.526, 21.744], [5.194, 10.242, 19.373], [-0.051, 3.027, 21.552], [3.646, 9.575, 16.832], [9.391, 3.254, 17.445], [-0.06, 6.531, 21.556], [2.473, 3.025, 21.751], [5.235, 4.783, 23.508], [5.503, 3.043, 19.369], [2.795, 1.274, 23.564], [2.31, 8.297, 17.995], [9.006, 9.679, 17.652], [8.207, 5.016, 15.566], [3.055, 4.527, 16.438], [6.609, 1.279, 22.041], [1.084, 8.254, 19.838], [7.72, 6.529, 21.755], [5.234, 8.273, 23.504], [7.516, 8.266, 18.119], [6.606, 4.779, 22.036], [2.35, 1.05, 18.244], [3.941, 3.026, 23.14], [2.039, 1.281, 16.249], [5.195, 3.033, 21.557], [6.491, 6.412, 17.878], [-0.015, 8.278, 23.518], [5.195, 10.022, 21.551], [1.356, 4.776, 22.035], [1.358, 1.275, 22.037], [9.176, 0.092, 10.035], [8.712, 7.689, 12.302], [1.003, 9.941, 17.833], [3.6, 6.832, 18.441], [5.691, 1.989, 13.982], [7.511, 8.284, 15.943], [6.834, 0.508, 13.171], [8.74, 1.308, 14.82], [0.902, 2.669, 15.334], [1.773, 8.088, 15.891], [8.021, 1.308, 17.171], [6.365, 9.973, 17.812], [3.11, 0.987, 13.929], [5.633, 8.039, 14.758], [6.671, 3.284, 17.762], [2.116, 6.824, 13.799], [4.14, 1.25, 11.648], [-0.623, 8.231, 15.944]]}, "run_times": ["melt and quench of 2 cells with the learned potential PET-MAD, 64 runs (162 atoms): 2,483 to 5,645 s each on 4 vCPUs (AMD EPYC, Intel Xeon).", "r²SCAN relaxation, 117 runs (162 atoms): 129 to 1,489 s each on 16 vCPUs (AMD EPYC, Intel Xeon).", "HSE06 single point, 3 runs (162 atoms): 426 to 849 s each on 16 vCPUs (AMD EPYC, Intel Xeon)."]}